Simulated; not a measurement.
{"formula": "CsMgAsO4·6H2O", "space_group": "F-43m", "property": "Seebeck coefficient against doping and temperature", "of": {"carriers": "electrons"}, "method": {"name": "Boltzmann equation at a constant relaxation time, on r²SCAN's bands with spin–orbit coupling", "program": "The DFT code and BoltzTraP2 26.3.1", "known_error": "In our only tests with gaps over 1 eV in r²SCAN, on three oxides and TiCoSb, whose gaps reach 2.2 eV, it fell short of all 14 measured coefficients, typically by a third."}, "notes": ["BoltzTraP2 interpolated the bands from 28 k-points that symmetry leaves distinct, and misses further points near the edges by about 1 meV.", "Each mass is that of one parabolic band with as many electrons and the same conductivity or Seebeck coefficient.", "While one sign of carrier conducts, the coefficient depends on how the relaxation time changes with energy, and not on its length. The second set of values has scattering in proportion to the density of states, which in doped crystals missed measurements by more, nearly always falling short, and sometimes had the wrong sign.", "The highest power factor is sought among the dopings of 10¹⁷ to 10²¹ per cm³ that give the coefficient the carriers' own sign, and leave the Fermi level within 0.5 eV of the gap.", "Doping only moves the Fermi level in the static crystal's bands, which is crude at 10²¹ per cm³. Phonon drag and polarons are left out, and whether the crystal can be so doped or so heated isn't calculated.", "The remaining notes are on the crystal's structure and ground state.", "The gap in r²SCAN is typically 20 to 30% too narrow, by our tests."], "caution": "Some of these results are doubtful; see the notes after them.", "values": {"net_doping_per_cm3": [1e+18, 1e+19, 1e+20, 1e+21], "seebeck_coefficient_microvolt_per_K": {"300 K": [-408, -217, -70, null], "600 K": [-498, -302, -127, null], "900 K": [-552, -354, -170, null]}, "seebeck_coefficient_with_scattering_by_density_of_states_microvolt_per_K": {"300 K": [-358, -173, -46, null], "600 K": [-449, -255, -90, null], "900 K": [-501, -305, -125, null]}, "conductivity_over_relaxation_time_1e18_per_ohm_m_s": {"300 K": [0.054, 0.54, 5.1, null], "600 K": [0.052, 0.52, 5.0, null], "900 K": [0.051, 0.51, 4.9, null]}, "fermi_level_above_the_conduction_band_bottom_eV": {"300 K": [-0.06, 0.01, 0.15, null], "600 K": [-0.17, -0.04, 0.13, null], "900 K": [-0.3, -0.12, 0.1, null]}, "conductivity_mass_in_electron_masses": {"300 K": [0.52, 0.53, 0.55, null], "600 K": [0.54, 0.54, 0.56, null], "900 K": [0.56, 0.56, 0.57, null]}, "seebeck_mass_in_electron_masses": {"300 K": [0.51, 0.51, 0.52, null], "600 K": [0.52, 0.52, 0.52, null], "900 K": [0.52, 0.52, 0.53, null]}, "highest_power_factor_over_relaxation_time_1e10_W_per_m_K2_s": {"300 K": 3.0, "600 K": 8.2, "900 K": 15}, "doping_at_that_power_factor_per_cm3": {"300 K": 3e+19, "600 K": 9e+19, "900 K": 2e+20}, "seebeck_coefficient_at_that_power_factor_microvolt_per_K": {"300 K": -131, "600 K": -135, "900 K": -138}, "gap_of_these_bands_eV": 4.98}, "structure": {"cell": {"a": 10.169}, "sites": [["Cs", "4a", 0, 0, 0], ["Mg", "4c", 0.25, 0.25, 0.25], ["H", "48h", 0.1938, 0.1938, 0.5102], ["As", "4b", 0.5, 0.5, 0.5], ["O", "16e", 0.5961, 0.5961, 0.5961], ["O", "24g", 0.0462, 0.25, 0.25]], "relaxed_in": "r²SCAN", "starting_structure": "a measured one from the Crystallography Open Database"}, "ground_state": {"method": "r²SCAN", "program": "dft", "energy_above_hull_meV_per_atom": 0, "magnetic_order": "none"}, "notes_on_the_results": {"notes": ["The bands have a gap of 4.98 eV, against a gap of 4.98 eV without spin–orbit coupling.", "Within 0.3 eV of their bottom, the conduction bands have minima at Γ (one valley).", "A null Seebeck coefficient at one doping is where the Fermi level would lie over 0.5 eV beyond the gap, which wasn't calculated."]}, "run_times": {"this_property": ["r²SCAN+SOC single point with band energies, 3 runs (25 atoms, 4×4×4 k-mesh): from 7 s (bands at 2 k-points) to 29 s (bands at 42 k-points) on 16 vCPUs (AMD EPYC), summing to 46 s.", "BoltzTraP2, band interpolation and Boltzmann transport (25 atoms, 24 bands, 28 irreducible k-points): 10 s on 4 vCPUs (Intel Xeon).", "BoltzTraP2, band interpolation and search for valleys (25 atoms, 24 bands, 28 irreducible k-points): 2 s on 4 vCPUs (Intel Xeon).", "Together these used 13 vCPU-minutes."]}}